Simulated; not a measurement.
{"formula": "NbW2", "space_group": "I4/mmm", "property": "orbital make-up of the electronic states", "method": {"name": "r²SCAN, with Löwdin's projections of the states", "program": "our DFT code", "known_error": "In our tests on 61 crystals, our DFT code and VASP agreed within 0.05 eV on a centre and 1 point on a share nine times in ten, but another choice of orbitals often changes a share by 10 to 60% of itself, and typically moves a centre by 0.1 eV, or by 0.3 for an early metal's d and 0.7 for a metal's p."}, "notes": ["Our DFT code projects the states on free atoms' orbitals, made orthogonal by Löwdin's method, and our own script averages over energy, so counts and shares are approximate.", "A shell's centre is the mean energy of the middle 80% of its filled states, over all its element's atoms, and its marks are the means around their 10% and 90% points. Its count includes its share of the bonds, so a formally empty shell has one too.", "Energies are from the Fermi level, and states are counted down to −17 eV. A shell may have gaps between its marks, so its centre is a mean and needn't be a level. Weight in a distant band can pull a mark far out, and the centre too.", "Densities of states are of both spins, and are converged to about 5%, except beside narrow peaks and in dips. Those at the Fermi level are averaged over about 0.1 eV, so beside a steep edge they take in its tail.", "The rest of the states lies in shells that aren't named, such as most elements' outer s, or in no orbital, as between the atoms. Most metals' empty p shells aren't projected on, so their neighbours' counts and shares take in part of that weight.", "These states are calculated without spin–orbit coupling, which would split W 5d."], "structure": {"cell": {"a": 3.202, "c": 9.661}, "sites": [["Nb", "2a", 0, 0, 0], ["W", "4e", 0, 0, 0.3296]], "relaxed_in": "r²SCAN", "starting_structure": "a calculated one from the Alexandria database"}, "values": {"filled_shells": {"Nb 4d": {"electrons_per_atom": 4.3, "centre_eV": -2.35, "lower_mark_eV": -4.6, "upper_mark_eV": -0.7}, "W 5d": {"electrons_per_atom": 4.9, "centre_eV": -2.47, "lower_mark_eV": -4.5, "upper_mark_eV": -0.8}}, "states_at_the_fermi_level_per_eV_per_atom": 0.36, "mean_states_per_eV_per_atom_in_ranges_from_the_fermi_level": {"−1.5 to 0 eV": 1.05, "−0.3 to 0 eV": 0.43, "0 to 0.3 eV": 0.34, "0 to 1.5 eV": 0.47}, "shares_at_the_fermi_level_percent": {"W 5d": 45, "Nb 4d": 29, "the rest": 27}, "states_at_the_fermi_level_per_eV_per_atom_of_its_element": {"Nb 4d": 0.31, "W 5d": 0.24}}, "ground_state": {"method": "r²SCAN", "program": "our DFT code", "energy_above_hull_meV_per_atom": 1, "magnetic_order": "none"}, "notes_on_the_results": {"notes": ["Within 1.5 eV of the Fermi level the density of states, per eV and atom and averaged over about 0.1 eV, is highest (1.60) at −1.20 eV. It stays above half of that from −2.88 to −0.48 eV, which reaches beyond those 1.5 eV. Within 1.5 eV of the Fermi level it is lowest (0.34) at +0.20 eV."]}, "run_times": {"this_property": ["Our DFT code, r²SCAN single point with density of states (3 atoms, 12×12×12 k-mesh, 22×22×22 k-mesh for the density of states): 19 s on 4 vCPUs (AMD EPYC)."]}}